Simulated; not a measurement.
{"formula": "La3Cu4As4O2", "space_group": "I4/mmm", "property": "Bader charges", "method": {"name": "r²SCAN, with Bader's analysis of the density", "program": "our DFT code", "known_error": "In our tests on over 100 crystals, our DFT code's and VASP's mean charges of an element differed by 0.01 e in the median, and by about 0.3 e at most, in perchlorates, where our DFT code's match a calculation with all the electrons."}, "notes": ["Sites are numbered by element in the order of the structure's list, and are given only where an element's atoms differ by 0.05 e or more.", "A Bader charge is not an oxidation state: in a salt it's usually smaller, and in an alloy it also counts how the atoms share the space.", "Our own script averages the atoms' charges, and gives any maximum of the density on a bond between two like atoms of a non-metal or metalloid to those atoms.", "Electrons between the atoms, as in an electride, count as an atom's unless the density has a maximum there."], "values": {"mean_charges_e": {"La": 1.86, "Cu": 0.14, "As": -0.86, "O": -1.35}, "charges_of_unlike_sites_e": {"La1": 1.55, "La2": 2.02, "As1": -0.89, "As2": -0.82}, "mean_basin_volumes_Å3": {"La": 20.2, "Cu": 13.8, "As": 23.3, "O": 13.4}}, "structure": {"cell": {"a": 4.107, "c": 27.975}, "sites": [["La", "2a", 0, 0, 0], ["La", "4e", 0, 0, 0.2932], ["Cu", "8g", 0, 0.5, 0.0968], ["As", "4e", 0, 0, 0.1429], ["As", "4e", 0, 0, 0.4537], ["O", "4d", 0, 0.5, 0.25]], "relaxed_in": "r²SCAN", "starting_structure": "a calculated one, made by putting other elements into a structure from the Materials Project or the Crystallography Open Database and relaxing it with the learned potential PET-OMat"}, "ground_state": {"method": "r²SCAN", "program": "our DFT code", "energy_above_hull_meV_per_atom": 0, "magnetic_order": "none"}, "run_times": {"this_property": ["Our DFT code, r²SCAN single point with Bader charges (13 atoms, 400 k-points): 37 s on 4 vCPUs (AMD EPYC)."]}}